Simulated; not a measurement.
{"series": "Ir(CH2CHCHCH2)(Cp)* → Ir(CH2CHCHCH2)* + (Cp)* (Cp is cyclopentadienyl, C5H5) on Ir(211)", "what_changes": "the layer that covers the face", "about": "These values are gathered from the members' own records, and the series may have further members that aren't given here. A pair of members is compared in the methods that have both. The methods disagree on it if two put it in opposite orders, each by more than any stated margin, and it's otherwise too close to tell if one is within that margin. Signs are counted likewise. A percentage is null where the mean size is within the margin. Agreement between methods doesn't show that they're right.", "quantities": [{"quantity": "the top above the free molecule, in eV", "methods_and_checks": ["Plane-wave PAW DFT. rev-vdW-DF2 made the structures and vibrations, from starts that learned potentials proposed, and r²SCAN+rVV10, optB88-vdW and RPBE are single points on those structures. optB88-vdW is close kin to rev-vdW-DF2, so their agreement shows little. RPBE has no dispersion, so it binds large fragments too weakly, to the slab and to each other. A star marks what is adsorbed. Energies are electronic, with no zero-point energy unless they say so. PET-MAD ran with D3 dispersion. A covered cell keeps its whole layer, and no barrier to getting through that is counted. Against 15 barriers of small molecules on Ru, Rh, Ir and NiAl, derived from measurements (three are those of functionals that match molecular beams, one of them RPBE), the mean absolute error was 0.41 eV (46% of the mean size) in rev-vdW-DF2, 0.50 (55%) in r²SCAN+rVV10, 0.35 (39%) in optB88-vdW and 0.16 (18%) in RPBE. On average rev-vdW-DF2 put the 7 from the gas 0.56 eV (77%) too low, the 5 splittings on the surface 0.29 eV (31%) too low and the 3 recombinations 0.28 eV (22%) too high. In rev-vdW-DF2, 29 differences between them of over 0.2 eV (0.87 on average) were 58% off, and 86% had the right sign. So rev-vdW-DF2 missed our pass mark (0.2 eV and 25%, with differences under 50% off and 85% right in sign). RPBE met it. Trends between faces are barely tested. No measured case had a halogen, a precursor or a large ligand, or was on Mo or a silicide. That check is of clean faces. Among spectators only two values were checked, water's binding among O on Ru and CO's barrier to burning among O on Rh (with 0.44 of a layer, against the measured 0.5), and the mean absolute error was 0.18 eV (20% of the mean size) in rev-vdW-DF2, 0.33 (37%) in r²SCAN+rVV10, 0.18 (21%) in optB88-vdW and 0.27 (30%) in RPBE. These are too few for a pass."], "members": [{"member": "none", "note": "The reactants are still whole on both sides of this saddle, so it only changes how they're bound.", "rev-vdW-DF2": -4.42, "r²SCAN+rVV10": -5.06, "optB88-vdW": -4.27, "RPBE": -1.79}, {"member": "(Cp)*, 3 in the cell, or 1.6 a nm² (Cp is cyclopentadienyl, C5H5)", "note": "The reactants are still whole on both sides of this saddle, so it only changes how they're bound. Its own record lists doubts.", "rev-vdW-DF2": -2.26, "r²SCAN+rVV10": -2.74, "optB88-vdW": -2.17, "RPBE": 1.07}, {"member": "H*, 10 in the cell, or 5.5 a nm²", "note": "The reactants are still whole on both sides of this saddle, so it only changes how they're bound. Its own record lists doubts.", "rev-vdW-DF2": -1.8, "r²SCAN+rVV10": -2.29, "optB88-vdW": -1.73, "RPBE": 0.84}, {"member": "CO*, 14 in the cell, or 7.7 a nm²", "note": "The reactants are still whole on both sides of this saddle, so it only changes how they're bound. Its own record lists doubts.", "rev-vdW-DF2": -0.8, "r²SCAN+rVV10": -1.39, "optB88-vdW": -0.82, "RPBE": 3.55}, {"member": "NH*, 14 in the cell, or 7.7 a nm²", "note": "Its own record lists doubts.", "rev-vdW-DF2": -0.79, "r²SCAN+rVV10": -1.48, "optB88-vdW": -0.58, "RPBE": 2.8}, {"member": "O*, 14 in the cell, or 7.7 a nm²", "note": "The reactants are still whole on both sides of this saddle, so it only changes how they're bound. Its own record lists doubts.", "rev-vdW-DF2": -0.51, "r²SCAN+rVV10": -1.36, "optB88-vdW": -0.37, "RPBE": 3.32}], "agreement": {"margin": 0.05, "all methods but RPBE": {"on_each_member's_sign": {"agree": 6, "disagree": 0}, "on_each_pair's_order": {"agree": 13, "disagree": 1, "too_close_to_tell": 1}}, "all methods": {"on_each_member's_sign": {"agree": 1, "disagree": 5}, "on_each_pair's_order": {"agree": 12, "disagree": 3}}, "r²SCAN+rVV10 against rev-vdW-DF2": {"on_each_member's_sign": {"agree": 6, "disagree": 0}, "on_each_pair's_order": {"agree": 13, "disagree": 0, "too_close_to_tell": 2}, "mean_difference": -0.623, "mean_absolute_difference_as_percent_of_the_mean_size": 35.3, "mean_absolute_difference_in_changes_between_members_as_percent_of_their_mean_size": 10.0}, "optB88-vdW against rev-vdW-DF2": {"on_each_member's_sign": {"agree": 6, "disagree": 0}, "on_each_pair's_order": {"agree": 14, "disagree": 0, "too_close_to_tell": 1}, "mean_difference": 0.107, "mean_absolute_difference_as_percent_of_the_mean_size": 6.4, "mean_absolute_difference_in_changes_between_members_as_percent_of_their_mean_size": 5.8}, "RPBE against rev-vdW-DF2": {"on_each_member's_sign": {"agree": 1, "disagree": 5}, "on_each_pair's_order": {"agree": 12, "disagree": 2, "too_close_to_tell": 1}, "mean_difference": 3.4, "mean_absolute_difference_as_percent_of_the_mean_size": 192.5, "mean_absolute_difference_in_changes_between_members_as_percent_of_their_mean_size": 49.8}}}]}